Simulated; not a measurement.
{"formula": "BaRuIrB2", "space_group": "I-4m2", "property": "relaxed structure and formation energy", "method": {"name": "r²SCAN", "program": "dft", "known_error": "On alloys and other crystals with few anions or none in our tests, it missed measured formation enthalpies by 0.05 eV per atom and volumes by 1.5% on average. Its competing phases and elements may have used any of our builds. Put on one zero, their energies agreed within 0.13 meV per atom in nine of ten, but about one magnetic run in fifty ended in another state."}, "notes": ["A learned potential took the relaxation's first steps, and DFT finished it. No distortion of lower symmetry was looked for, except any that an order of spins or orbitals brings, so the crystal may be unstable against one.", "The values with spin–orbit coupling rest on a further run, with no atom moved. All the others leave it out.", "The hull is built from a list of measured and predicted phases of these elements, in the same method. Most of those were relaxed by a learned potential and then loosely by DFT, which in a few left the potential's cell as it was.", "In our tests the cohesive energies of 22 transition metals missed by 0.4 eV per atom on average, and a compound carries its elements' errors in proportion.", "The states at the Fermi level are averaged over about 0.1 eV.", "Our list of phases has no other structure of this formula, so none was compared."], "values": {"formation_energy_eV_per_atom": -0.509, "energy_above_hull_meV_per_atom": 0, "cohesive_energy_eV_per_atom": 6.08, "band_gap_eV": 0.0, "states_at_fermi_level_per_eV_per_atom": 0.52, "unenhanced_sommerfeld_coefficient_mJ_per_K2_per_mol_of_atoms": 1.22, "density_g_per_cm3": 8.34, "volume_Å3_per_atom": 18.01, "magnetic_order": "none", "formation_energy_with_spin_orbit_eV_per_atom": -0.503, "band_gap_with_spin_orbit_eV": 0.0, "states_at_fermi_level_with_spin_orbit_per_eV_per_atom": 0.52, "dimensions_of_bonding": 3, "is_polar": false, "nearest_neighbours_Å": {"Ir–B": 2.1, "Ru–B": 2.1, "Ba–B": 3.44}, "neighbours": {"Ba": "10 B (2 at 3.44 and 8 at 3.57 Å), 4 Ru at 3.45 Å, 4 Ir at 3.45 Å and 4 Ba at 4.01 Å", "Ru": "4 B at 2.10 Å, 4 Ir at 2.83 Å and 4 Ba at 3.45 Å", "Ir": "4 B at 2.10 Å, 4 Ru at 2.83 Å and 4 Ba at 3.45 Å", "B": "2 Ru at 2.10 Å, 2 Ir at 2.10 Å and 5 Ba (1 at 3.44 and 4 at 3.57 Å)"}, "lowest_mixture_of_other_formulas": [{"formula": "BaIr2B2", "space_group": "I4/mmm", "share_of_atoms": 0.5, "formation_energy_eV_per_atom": -0.604, "structure_is_from": "the Materials Project"}, {"formula": "BaRu2B2", "space_group": "I4/mmm", "share_of_atoms": 0.5, "formation_energy_eV_per_atom": -0.363, "structure_is_from": "Alexandria"}], "energy_above_that_mixture_meV_per_atom": -25}, "structure": {"cell": {"a": 4.006, "c": 11.219}, "sites": [["Ba", "2a", 0, 0, 0], ["Ru", "2c", 0, 0.5, 0.25], ["Ir", "2d", 0, 0.5, 0.75], ["B", "4e", 0, 0, 0.3063]], "relaxed_in": "r²SCAN", "before_relaxation": {"source": "a calculated one from the Open Quantum Materials Database", "space_group": "I-4m2", "cell": {"a": 4.025, "c": 11.296}, "sites": [["Ba", "2a", 0, 0, 0], ["Ru", "2c", 0, 0.5, 0.25], ["Ir", "2d", 0, 0.5, 0.75], ["B", "4e", 0, 0, 0.3083]]}}, "notes_on_the_results": {"notes": ["The formation energy is relative to bcc Ba, hcp Ru, fcc Ir and α-rhombohedral B.", "The relaxed crystal is itself among the listed phases, one from OQMD.", "No lower state came from starting with parallel or opposed spins."]}, "run_times": {"relaxation_and_ground_state": ["The learned potential PET-MAD, first guess at the structure, which DFT may not use (5 atoms): 13 s on 4 vCPUs (Intel Xeon).", "r²SCAN single point, 10 runs: from 7 s (5 atoms, 100 k-points, spin-polarised) to 30 s (10 atoms, 200 k-points, spin-polarised, light settings) on 4 vCPUs (AMD EPYC), summing to 2.2 min.", "r²SCAN single point (10 atoms, 288 k-points, spin-polarised, light settings): 16 s on 16 vCPUs (AMD EPYC).", "r²SCAN relaxation, 2 runs (5 atoms): 12 s (400 k-points, 4 steps) and 24 s (972 k-points, 5 steps) on 4 vCPUs (AMD EPYC).", "r²SCAN single point with band energies (5 atoms, 512 k-points, bands at 210 k-points): 25 s on 4 vCPUs (AMD EPYC).", "r²SCAN single point with density of states (5 atoms, 243 k-points, 1,944-point k-mesh for the density of states): 14 s on 4 vCPUs (AMD EPYC).", "r²SCAN+SOC single point with density of states (5 atoms, 243 k-points, 1,944-point k-mesh for the density of states): 16 s on 16 vCPUs (AMD EPYC).", "Together these used 23 vCPU-minutes."]}}